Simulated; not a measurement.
{"formula": "Sb2SeS2", "space_group": "C2/m", "property": "Mössbauer parameters", "of": {"nucleus": "121Sb"}, "method": {"name": "r²SCAN+rVV10", "program": "dft", "known_error": "In our tests its isomer shifts missed 16 measured ones by 0.5 mm/s on average, and its quadrupole couplings missed 83 measured ones of various elements, three of them Sb's, by 10% in the median."}, "notes": ["The parameters are for atoms at rest. Velocities are for the γ ray of 37.13 keV. The coupling is eQVzz, for the ground level's tabulated quadrupole moment Q of −543 mb (Stone, IAEA, INDC(NDS)-0833, 2021). A site's number counts its element's sites in the structure's order.", "The isomer shift is against InSb, from the density at the nucleus by a straight line that is fitted to the measured shifts of 16 sites. In our tests that line put InSb itself at +0.47 mm/s, and not at zero. How well it ranks similar crystals hasn't been tested.", "Spin–orbit coupling is left out, which can move the gradients at and beside Sb. In our tests it moved some heavy elements' by next to nothing, and Bi's in Bi₂Se₃ by over half.", "The remaining notes are on the crystal's structure and ground state.", "Without spin–orbit coupling, a narrow gap in r²SCAN+rVV10 of a compound of Sb, Te, Hg or Tl can be too wide as well as too narrow."], "caution": "The crystal's structure or ground state is in some doubt; see the notes after the results.", "structure": {"cell": {"a": 14.634, "b": 3.837, "c": 9.518, "beta": 96.96}, "sites": [["Sb", "4i", 0.0069, 0, 0.2867], ["Sb", "4i", 0.2497, 0, 0.6925], ["Se", "4i", 0.358, 0, 0.4966], ["S", "4i", 0.1495, 0, 0.1654], ["S", "4i", 0.4315, 0, 0.1451]], "relaxed_in": "r²SCAN+rVV10", "starting_structure": "a calculated one from the Alexandria database"}, "values": {"sites": {"Sb1": {"isomer_shift_mm_per_s": -4.99, "quadrupole_coupling_mm_per_s": 8.12, "Vzz_1e21_V_per_m2": -18.5, "asymmetry": 0.45, "Vzz_axis": "along c"}, "Sb2": {"isomer_shift_mm_per_s": -6.12, "quadrupole_coupling_mm_per_s": 9.41, "Vzz_1e21_V_per_m2": -21.5, "asymmetry": 0.06, "Vzz_axis": "at 13° to its shortest bond (to Se)"}}, "mean_isomer_shift_mm_per_s": -5.55}, "ground_state": {"method": "r²SCAN+rVV10", "program": "dft", "energy_above_hull_meV_per_atom": 57, "magnetic_order": "none"}, "notes_on_the_results": {"notes": ["By Löwdin's projections, Sb1's valence shell holds 1.84 s and 2.46 p electrons, of which the p orbital along the axis of Vzz holds 0.94 electrons, and the two across it 0.76 each on average; Sb2's valence shell holds 1.88 s and 2.45 p electrons, of which the p orbital along the axis of Vzz holds 0.92 electrons, and the two across it 0.77 each on average. These counts move charge from anions to cations, so they compare only between sites with like neighbours, and to about 0.03 electron. In our tests an imbalance of under 0.2 electron followed the gradient poorly. In a few test crystals an s electron was worth about −19 mm/s of shift, and a p electron +1.", "The remaining notes are on the crystal's structure and ground state.", "The crystal's relaxation began in space group P-1 with 10 atoms in the primitive cell, and ended within 0.03 Å of the higher symmetry of space group C2/m.", "Started from a learned potential's guess instead, DFT relaxes the crystal into another form, with space group C2/m and 25.88 Å³ per atom, which is 13 meV per atom lower, and which the energy above the hull doesn't count."]}, "run_times": {"this_property": ["r²SCAN+rVV10 single point with electric field gradients (10 atoms, 150 k-points): 8 s on 16 vCPUs (AMD EPYC).", "r²SCAN+rVV10 single point (10 atoms, 150 k-points): 14 s on 16 vCPUs (AMD EPYC).", "Together these used 5.9 vCPU-minutes."]}}